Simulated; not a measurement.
{"title": "H₂S(g) → SH* + H*, at two atoms of one trimer (bare As and bare As) on GaAs(111)B-2×2", "sort": "dissociative adsorption", "process": "epitaxy on GaAs from the vapour, or its doping, pretreatment or contamination", "equation": "H₂S(g) → SH* + H*", "surface": "GaAs(111)B-2×2: one As trimer and one rest atom in each 2×2 unit. It is clean. The site is two atoms of one trimer (As and As), which are bare. In the equation, * marks a group on the surface.", "molecules": ["hydrogen sulfide"], "series": [{"series": "dissociative adsorption, as the face changes (reaction: H₂S(g) → SH* + H*; crystal: GaAs; cover of the other sites: none)", "what_changes": "the face", "here": "(111)B-2×2, at two atoms of one trimer (bare As and bare As)"}, {"series": "dissociative adsorption, as the reaction changes (crystal: GaAs; face: (111)B-2×2; cover of the other sites: none; at two atoms of one trimer (bare As and bare As))", "what_changes": "the reaction", "here": "H₂S(g) → SH* + H*"}, {"series": "dissociative adsorption, as the crystal changes (reaction: H₂S(g) → SH* + H*; face: (111)B-2×2; cover of the other sites: none; at two atoms of one trimer (bare As and bare As))", "what_changes": "the crystal", "here": "GaAs"}], "method": {"slab": "The slab has 6 atomic layers, and was built at the bulk's r²SCAN+rVV10 lattice constants. Its lowest two layers are held, as is the underside's ending of H on three dangling bonds in four and AsH₃ on the fourth. The top's reconstruction and cover were chosen, and weren't tested against others. For this record DFT relaxed all but the 45 held atoms of the slab's 102 (Ga₃₆As₄₈H₁₈), in a periodic cell of 13.83 by 13.83 Å at 60° (1.66 nm²) that is 30 Å high.", "dft": "Plane-wave PAW DFT in our DFT code, with a cutoff of 510 eV (around which the plane waves fade out), a 2×2 mesh of k-points shifted from Γ by 0.5 and 0.5 of a step, Gaussian smearing of 0.02 eV and a dipole correction. Each gas is one molecule in a box, at the same cutoff. Structures were converged on r²SCAN+rVV10's own forces, to 0.03 eV/Å unless a doubt says otherwise, by our optimiser, in which a learned potential only chooses the next point. Each energy is then a single point with a search for lower electronic states, magnetic ones included. The values in HSE06-D3(BJ), rev-vdW-DF2, RPBE and ωB97M-V are such single points on r²SCAN+rVV10's structures, and not those methods' own minima or saddles. RPBE has no dispersion term, so can put a state that dispersion binds, as it does a large adsorbed molecule, far too high.", "search": "Paths were searched with the potential PET-MAD (PET-MAD-S 1.6, learned from r²SCAN without spin), with D3(BJ) added. From 2 choices of reacting atoms it relaxed 104 poses with the bonds half made, tried to climb from 10 of them to saddles, and drove the bonds from 10 other starts, and found 19 paths, repeats included. 3 of the lowest paths were then tried in DFT. The record gives one that runs downhill from the gas if there is one, and otherwise the lowest, preferring those without side reactions. Each saddle has a negative curvature in DFT, and was followed down on both sides. A lower path, or another reaction altogether, may exist. Any barrier between the gas and the path's start wasn't searched for in DFT.", "zero_point_terms": "They are harmonic, from the vibrations of 8 atoms at and around the reacting bonds, with all the others held. Each is for r²SCAN+rVV10's own states, and needn't suit a method whose value is between others.", "warnings": "The optimiser's points go through the program's interface for dynamics, which can warn of a trajectory's energy whenever the search jumps to an unrelated structure. A real change of electronic state at a given structure shows against its single point, and is then listed as a doubt."}, "known_errors": ["This sort of step missed our check against measurements. Against 3 measured activation energies of hydrides' and HCl's sticking on Si(001) and Ge(001), with zero-point terms added and the lowest of our mechanisms for each, r²SCAN+rVV10 was off by 0.33 eV on average (98% of their mean size), and too low in each. On the same structures the error was 0.26 eV (77%) in HSE06-D3(BJ), 0.21 eV (62%) in rev-vdW-DF2, 0.19 eV (57%) in RPBE. An apparent activation energy of sticking is only a rough measure of the saddle's energy from the gas.", "In 94 random steps of this kind, a second search with two to four times the tries found a path more than 0.1 eV lower, or one with no barrier, in 6, where barriers averaged 1.0 eV. Six slower ones hadn't ended, and neither search can find a mechanism that wasn't among its routes.", "On our structures, mostly of non-metals, VASP's single points repeated 133 of r²SCAN+rVV10's barriers to 0.008 eV on average (1% of their mean size), and 159 reaction energies to 0.012 eV (1%). A finer k-mesh moved such values by under 0.01 eV on average (under 1%), and by 0.17 eV at most.", "Energies are electronic ones, extrapolated to no smearing, with no zero-point, thermal or entropy terms and no spin–orbit coupling. They hold for this slab and coverage, and the slab's size wasn't varied for this case."], "doubts": ["Some of these results are doubtful; see the notes after them."], "reacting_bonds": {"site_and_mechanism": "SH goes to a surface As atom and H to the other", "bonds_to_form": ["S103–As97", "H104–As98"], "bonds_to_break": ["S103–H104"], "bonds_free_to_break_or_stay": ["As97–As98"]}, "outcome": "One saddle was found on the path.", "values": [{"quantity": "barrier", "definition": "The energy of the saddle less that of the adsorbed complex. The path itself starts 0.07 eV above the latter, and no barrier between those two was calculated.", "eV": {"r²SCAN+rVV10": 1.7, "HSE06-D3(BJ)": 1.83, "rev-vdW-DF2": 1.57, "RPBE": 1.61, "ωB97M-V": 2.1}, "agreement": "The slab's 4 methods with dispersion span 0.53 eV, or 31% of r²SCAN+rVV10's value.", "zero_point_term_to_add_eV": {"r²SCAN+rVV10": -0.04}}, {"quantity": "saddle's energy from the gas", "definition": "The energy of the saddle less that of the reactants apart. It's negative where the saddle lies below the gas's level.", "eV": {"r²SCAN+rVV10": 1.47, "HSE06-D3(BJ)": 1.5, "rev-vdW-DF2": 1.34, "RPBE": 1.64, "ωB97M-V": 1.87}, "agreement": "The slab's 4 methods with dispersion agree on the sign, and span 0.53 eV, or 36% of r²SCAN+rVV10's value. RPBE, without dispersion, has the same sign as r²SCAN+rVV10.", "zero_point_term_to_add_eV": {"r²SCAN+rVV10": -0.02}}, {"quantity": "reverse barrier", "definition": "The energy of the saddle less that of the path's end.", "eV": {"r²SCAN+rVV10": 0.2, "HSE06-D3(BJ)": 0.23, "rev-vdW-DF2": 0.16, "RPBE": 0.18, "ωB97M-V": 0.49}, "agreement": "The slab's 4 methods with dispersion span 0.33 eV, or 165% of r²SCAN+rVV10's value.", "zero_point_term_to_add_eV": {"r²SCAN+rVV10": -0.05}}, {"quantity": "largest rise", "definition": "Each method's own largest rise from one state to a later one, between the reactants and the products, among the states that it calculated. In r²SCAN+rVV10 it's from the adsorbed complex to the saddle.", "eV": {"r²SCAN+rVV10": 1.7, "HSE06-D3(BJ)": 1.83, "rev-vdW-DF2": 1.57, "RPBE": 1.64, "ωB97M-V": 2.1}, "agreement": "The slab's 4 methods with dispersion span 0.53 eV, or 31% of r²SCAN+rVV10's value.", "zero_point_term_to_add_eV": {"r²SCAN+rVV10": -0.04}}, {"quantity": "adsorption energy", "definition": "The energy of the adsorbed complex less that of the reactants apart. It's negative where the gas binds, before it reacts. Only places near the reacting sites were searched.", "eV": {"r²SCAN+rVV10": -0.23, "HSE06-D3(BJ)": -0.33, "rev-vdW-DF2": -0.22, "RPBE": 0.03, "ωB97M-V": -0.23}, "agreement": "The slab's 4 methods with dispersion agree on the sign, and span 0.11 eV, or 48% of r²SCAN+rVV10's value.", "zero_point_term_to_add_eV": {"r²SCAN+rVV10": 0.02}}, {"quantity": "reaction energy", "definition": "The energy of the path's end less that of the reactants apart. It's negative where the step releases energy. The product is the minimum in which this path ends, and may not be the lowest.", "eV": {"r²SCAN+rVV10": 1.26, "HSE06-D3(BJ)": 1.28, "rev-vdW-DF2": 1.19, "RPBE": 1.46, "ωB97M-V": 1.38}, "agreement": "The slab's 4 methods with dispersion agree on the sign, and span 0.19 eV, or 15% of r²SCAN+rVV10's value. RPBE, without dispersion, has the same sign as r²SCAN+rVV10.", "zero_point_term_to_add_eV": {"r²SCAN+rVV10": 0.04}}, {"quantity": "reaction energy to the lowest product found", "definition": "The same equation's energy, to the lowest product of a separate search over sites and conformers, which was built by rule and relaxed by DFT. No path to that product was calculated. This case's series take this value. Its route or site, before it relaxed: SH goes to a surface As atom and H to the other. In it As97 is bonded to H104, As4 and As99; As98 is bonded to S103, As6 and As99; S103 is bonded to H105 and As98; H104 is bonded to As97.", "eV": {"r²SCAN+rVV10": -0.15, "HSE06-D3(BJ)": -0.28, "rev-vdW-DF2": -0.11, "RPBE": 0.41, "ωB97M-V": -0.19}, "agreement": "The slab's 4 methods with dispersion agree on the sign, and span 0.17 eV, or 113% of r²SCAN+rVV10's value. RPBE, without dispersion, has the opposite sign to r²SCAN+rVV10."}], "rate_constants": {"about": "log₁₀ of rates in s⁻¹ over one saddle at one site, by harmonic transition-state theory. Each takes its method's energies, and r²SCAN+rVV10's quantum vibrations of the atoms that the zero-point terms cover, with those under 50 cm⁻¹ raised to that. The spread is that of the methods with dispersion. It isn't the whole error, since tunnelling, other paths, anharmonic motion and the other atoms' entropy are left out. None is given where a barrier is too low for the theory, or from a molecule that the method binds by under 3kT. They haven't been checked against measurements, and aren't rates of growth or etching.", "tables": [{"of": "From the gas over the saddle. It's for a free site and an ideal gas at 1 Torr, and holds while adsorbed molecules mostly desorb again. None is given where they would mostly fill the site.", "rates": [{"celsius": 400, "log10_per_second": {"r²SCAN+rVV10": -8.3, "HSE06-D3(BJ)": -8.6, "rev-vdW-DF2": -7.4, "RPBE": -9.6, "ωB97M-V": -11.3}, "spread_in_decades": 3.9}, {"celsius": 550, "log10_per_second": {"r²SCAN+rVV10": -6.2, "HSE06-D3(BJ)": -6.4, "rev-vdW-DF2": -5.5, "RPBE": -7.3, "ωB97M-V": -8.7}, "spread_in_decades": 3.2}, {"celsius": 700, "log10_per_second": {"r²SCAN+rVV10": -4.7, "HSE06-D3(BJ)": -4.9, "rev-vdW-DF2": -4.1, "RPBE": -5.6, "ωB97M-V": -6.8}, "spread_in_decades": 2.7}]}, {"of": "From the adsorbed complex over the saddle. The molecule can desorb instead, so this doesn't rank gases by how readily they react.", "rates": [{"celsius": 400, "log10_per_second": {"r²SCAN+rVV10": -1.3, "HSE06-D3(BJ)": -2.3, "rev-vdW-DF2": -0.4, "RPBE": null, "ωB97M-V": -4.4}, "spread_in_decades": 4.0}, {"celsius": 550, "log10_per_second": {"r²SCAN+rVV10": null, "HSE06-D3(BJ)": 0.1, "rev-vdW-DF2": null, "RPBE": null, "ωB97M-V": null}}, {"celsius": 700, "log10_per_second": {"r²SCAN+rVV10": null, "HSE06-D3(BJ)": 1.8, "rev-vdW-DF2": null, "RPBE": null, "ωB97M-V": null}}]}, {"of": "Backwards from the path's end over the saddle.", "rates": [{"celsius": 400, "log10_per_second": {"r²SCAN+rVV10": 11.5, "HSE06-D3(BJ)": 11.3, "rev-vdW-DF2": 11.8, "RPBE": 11.6, "ωB97M-V": 9.3}, "spread_in_decades": 2.5}, {"celsius": 550, "log10_per_second": {"r²SCAN+rVV10": 11.7, "HSE06-D3(BJ)": 11.6, "rev-vdW-DF2": 12.0, "RPBE": 11.8, "ωB97M-V": 9.9}, "spread_in_decades": 2.1}, {"celsius": 700, "log10_per_second": {"r²SCAN+rVV10": 11.9, "HSE06-D3(BJ)": 11.8, "rev-vdW-DF2": 12.1, "RPBE": 12.0, "ωB97M-V": 10.4}, "spread_in_decades": 1.7}]}]}, "states": {"about": "All of these are r²SCAN+rVV10's, unless a key names another method. An atom's number is its place in the cell, and a bonded neighbour is any atom within about 1.3 times the sum of the covalent radii, which at a saddle can be a mere contact. Energies count from the surface before the step, with any arriving gas far away. An imaginary wavenumber is from DFT's curvature along a direction that the optimiser's model gave, so its size is a lower limit. Stiff vibrations are the harmonic ones above 1300 cm⁻¹, of the atoms around the reacting bonds alone. Bader's charges are left out where their basins were doubtful, and on a slab with covalent bonds between like atoms, where their signs can mislead. Löwdin's are on another scale, and are too positive by the electrons that their orbitals miss, as their mean shows. A slab's gap and edges are those of the whole thin slab at its k-points, surface states and underside included, so they aren't the material's own. Those points omit Γ, so they can overstate even the slab's gap, and serve only to compare states. Where a molecule has no bound empty level, its LUMO is a state of its box. The dipole is the whole cell's, and is positive where its positive end is on top.", "in_order": [{"state": "the surface before the step", "is": "a minimum", "lengths_Å": {"As97–As98": 2.48}, "bonded_neighbours_Å": {"As97": "As4 2.45, As98 2.48, As99 2.49", "As98": "As6 2.45, As99 2.48, As97 2.48"}, "loewdin_charges_e": {"As97": 0.08, "As98": 0.08, "mean of all atoms": 0.03}, "gap_eV": {"r²SCAN+rVV10": 1.77, "HSE06-D3(BJ)": 2.16}, "band_edges_from_the_vacuum_eV": {"r²SCAN+rVV10": {"highest_filled": -5.3, "lowest_empty": -3.53}, "HSE06-D3(BJ)": {"highest_filled": -5.48, "lowest_empty": -3.32}}, "dipole_e_Å": -1.54}, {"state": "the arriving gas", "is": "a molecule of H₂S", "lengths_Å": {"S103–H104": 1.34}, "stiff_vibrations_per_cm": [2704, 2718], "bonded_neighbours_Å": {"S103": "H104 1.34, H105 1.34", "H104": "S103 1.34"}, "loewdin_charges_e": {"S103": -0.18, "H104": 0.17, "mean of all atoms": 0.05}, "homo_lumo_gap_eV": {"r²SCAN+rVV10": 6.17, "HSE06-D3(BJ)": 6.45}}, {"state": "the adsorbed complex", "is": "a minimum off the path, the lowest that was found with the gas whole, which may lie at another site", "energy_eV": -0.23, "lengths_Å": {"S103–H104": 1.35, "H104–As2": 2.69, "S103–As2": 4.04}, "stiff_vibrations_per_cm": [2568, 2699], "bonded_neighbours_Å": {"As2": "Ga23 2.42, Ga16 2.42, Ga14 2.42", "S103": "H105 1.34, H104 1.35", "H104": "S103 1.35"}, "loewdin_charges_e": {"As2": -0.17, "S103": -0.18, "H104": 0.14, "mean of all atoms": 0.03}, "gap_eV": {"r²SCAN+rVV10": 1.77, "HSE06-D3(BJ)": 2.15}, "dipole_e_Å": -1.69}, {"state": "the path's start", "is": "a minimum", "energy_eV": -0.16, "lengths_Å": {"S103–As97": 3.79, "H104–As98": 3.22, "S103–H104": 1.34, "As97–As98": 2.49}}, {"state": "the saddle", "is": "a saddle", "energy_eV": 1.47, "lengths_Å": {"S103–As97": 2.62, "H104–As98": 1.55, "S103–H104": 2.23, "As97–As98": 2.44}, "angles_deg": {"H104–S103–As97": 76, "As98–As97–S103": 77, "S103–H104–As98": 111, "As97–As98–H104": 94}, "imaginary_wavenumber_per_cm": 469, "stiff_vibrations_per_cm": [1882, 2667], "bonded_neighbours_Å": {"As97": "As98 2.44, As99 2.52, As4 2.75, S103 2.62", "As98": "H104 1.55, As6 2.44, As97 2.44, As99 2.47", "S103": "H105 1.35, As97 2.62", "H104": "As98 1.55"}, "loewdin_charges_e": {"As97": 0.23, "As98": 0.28, "S103": -0.3, "H104": 0.1, "mean of all atoms": 0.03}, "gap_eV": {"r²SCAN+rVV10": 1.73, "HSE06-D3(BJ)": 2.15}, "dipole_e_Å": -1.62}, {"state": "the path's end", "is": "a minimum", "energy_eV": 1.26, "lengths_Å": {"S103–As97": 2.31, "H104–As98": 1.51, "S103–H104": 3.26, "As97–As98": 2.47}, "stiff_vibrations_per_cm": [2188, 2661], "bonded_neighbours_Å": {"As97": "S103 2.31, As98 2.47, As99 2.53", "As98": "H104 1.51, As6 2.41, As99 2.45, As97 2.47", "S103": "H105 1.35, As97 2.31", "H104": "As98 1.51"}, "loewdin_charges_e": {"As97": 0.3, "As98": 0.3, "S103": -0.21, "H104": 0.07, "mean of all atoms": 0.03}, "gap_eV": {"r²SCAN+rVV10": 1.34, "HSE06-D3(BJ)": 1.78}, "dipole_e_Å": -1.3, "other_bonds_since_the_reactants": "As4–As97 parted"}]}, "structures": {"about": "Positions in Å of the reacting groups and the atoms that hold them, with the vacuum along +z. The slab is periodic in its plane, so two bonded atoms may be printed a cell apart. The minima and saddles are r²SCAN+rVV10's.", "the path's start": "As4 8.11 2.07 16.19; As6 11.44 3.99 16.19; As97 8.50 2.75 18.51; As98 10.66 3.99 18.50; As99 8.50 5.24 18.51; S103 9.26 4.05 21.99; H104 10.53 4.35 21.71; H105 9.52 2.73 21.99", "the saddle": "As4 8.08 2.05 16.39; As6 11.51 4.01 16.08; As97 8.46 3.04 18.93; As98 10.57 4.11 18.33; As99 8.56 5.53 18.53; S103 9.32 4.00 21.21; H104 11.03 4.29 19.81; H105 9.81 2.78 21.51", "the path's end": "As4 8.08 2.01 16.52; As6 11.50 4.01 16.06; As97 8.52 3.49 19.29; As98 10.64 4.28 18.30; As99 8.79 5.87 18.48; S103 9.00 4.37 21.37; H104 11.58 4.71 19.39; H105 9.33 3.18 21.89"}, "notes_on_the_results": {"doubts": ["By the path's end, As4–As97 parted too. The equation doesn't show that, and the energies include it."]}, "run_times": ["relaxations with the learned potential PET-MAD and D3(BJ) (102 atoms): 36 s on 8 vCPUs (Intel Xeon).", "search for the step's paths with the learned potential PET-MAD and D3(BJ) (105 atoms): 670 s on 16 vCPUs (Intel Xeon).", "r²SCAN+rVV10 relaxation in our DFT code, with the learned potential PET-MAD choosing the steps, 9 runs (102 to 105 atoms): 98 to 584 s each on 16 vCPUs (AMD EPYC, Intel Xeon).", "r²SCAN+rVV10 single point in our DFT code, with a search for lower electronic states, 12 runs (102 to 105 atoms): 211 to 577 s each on 16 vCPUs (AMD EPYC, AMD EPYC 9755, Intel Xeon, Intel Xeon 6975P-C).", "r²SCAN+rVV10 relaxation of a molecule in our DFT code, with the learned potential PET-MAD choosing the steps (3 atoms): 16 s on 8 vCPUs (AMD EPYC).", "r²SCAN+rVV10 single point of a molecule in our DFT code, with a search for lower electronic states (3 atoms): 17 s on 8 vCPUs (AMD EPYC).", "r²SCAN+rVV10 search for saddles and their ends in our DFT code, with the learned potential PET-MAD choosing the steps (105 atoms): 5,159 s on 16 vCPUs (Intel Xeon).", "search for the lowest product with the learned potential PET-MAD and D3(BJ) (105 atoms): 270 s on 16 vCPUs (AMD EPYC).", "rev-vdW-DF2 single point in our DFT code, with a search for lower electronic states, 2 runs (102 to 105 atoms): 288 to 311 s each on 16 vCPUs (Intel Xeon, Intel Xeon 6975P-C).", "RPBE single point in our DFT code, with a search for lower electronic states, 2 runs (102 to 105 atoms): 148 to 160 s each on 16 vCPUs (AMD EPYC).", "HSE06-D3(BJ) single point in our DFT code, with a search for lower electronic states (105 atoms): 40 s on one H100.", "ωB97M-V single point in our DFT code, with a search for lower electronic states (105 atoms): 122 s on one H100.", "rev-vdW-DF2 single point of a molecule in our DFT code, with a search for lower electronic states (3 atoms): 11 s on 8 vCPUs (AMD EPYC).", "RPBE single point of a molecule in our DFT code, with a search for lower electronic states (3 atoms): 8 s on 8 vCPUs (AMD EPYC).", "HSE06-D3(BJ) single point of a molecule in our DFT code, with a search for lower electronic states (3 atoms): 14 s on 8 vCPUs (AMD EPYC).", "ωB97M-V single point of a molecule in our DFT code, with a search for lower electronic states (3 atoms): 28 s on 8 vCPUs (AMD EPYC).", "HSE06-D3(BJ) single point in our DFT code, with a search for lower electronic states (102 atoms): 1,326 s on 32 vCPUs (AMD EPYC).", "ωB97M-V single point in our DFT code, with a search for lower electronic states (102 atoms): 4,846 s on 32 vCPUs (Intel Xeon).", "rev-vdW-DF2 single points on 3 structures in our DFT code, with a search for lower electronic states (105 atoms): 673 s on 16 vCPUs (AMD EPYC).", "RPBE single points on 3 structures in our DFT code, with a search for lower electronic states (105 atoms): 1,837 s on 16 vCPUs (Intel Xeon).", "HSE06-D3(BJ) single points on 3 structures in our DFT code, with a search for lower electronic states (105 atoms): 111 s on one H100.", "ωB97M-V single points on 3 structures in our DFT code, with a search for lower electronic states (105 atoms): 366 s on one H100.", "r²SCAN+rVV10 force constants by finite differences in our DFT code, 4 runs (102 to 105 atoms): 1,239 to 2,989 s each on 16 vCPUs (AMD EPYC, Intel Xeon).", "r²SCAN+rVV10 force constants by finite differences in our DFT code (3 atoms): 31 s on 8 vCPUs (AMD EPYC)."]}